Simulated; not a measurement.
{"title": "Dissociative adsorption, on bare monoclinic ZrO₂(-111): Ta(NMe₂)₅ dissociates at its bond to NMe₂", "sort": "dissociative adsorption", "process": "Steps of this sort occur in chemical vapour and atomic layer deposition. These molecules and this surface are one of many combinations that were calculated for comparison, and need not be a working process.", "equation": "Ta(NMe₂)₅ → Ta(NMe₂)₄* + NMe₂*", "notation": "A star marks what is bound to the surface. NMe₂ is dimethylamido.", "surface": "bare monoclinic ZrO₂(-111)", "molecules": ["Ta(NMe₂)₅, pentakis(dimethylamido)tantalum (PDMAT)"], "series": [{"series": "on several surfaces: Ta(NMe₂)₅ dissociates at its bond to NMe₂", "what_changes": "the surface", "here": "bare monoclinic ZrO₂(-111)"}], "method": {"slab": "The slab was cut from the bulk crystal, with 3 trilayers, of which the lowest is held. Its back is bare and relaxed. The cell has r²SCAN+rVV10's own lattice constants. For this record DFT relaxed all but the 36 held atoms of the slab's 108 (Zr₃₆O₇₂), in a periodic cell of 11.97 by 12.18 Å at 114° (1.33 nm²) that is 27.5 Å high. Any DFT that went into making the slab beforehand, as for its lattice constants, was done in our DFT code, another plane-wave PAW code.", "dft": "Plane-wave PAW DFT in VASP 6.6.1, with a cutoff of 500 eV, the Γ point alone, Gaussian smearing of 0.01 eV and a dipole correction. Each gas is one molecule in a box, at the same cutoff. The PAW datasets are VASP's C_GW_new, H_GW, N_GW_new, O_GW_new, Ta_sv_GW and Zr_sv_GW, whose projectors are applied in real space on slabs. Structures were converged on r²SCAN+rVV10's own forces, to 0.03 eV/Å unless a doubt says otherwise, by our optimiser, in which a learned potential only chooses the next point, or for some of this step's minima by a preconditioned L-BFGS on DFT's forces alone. Each energy is then a single point from a fresh start, with its total moment held at a whole number. Where a closed shell on a slab had orbitals that polarise easily, or a narrow gap, a start with opposed moments was tried too, and a triplet if that won, if the gap was narrow or, in r²SCAN+rVV10, if one atom had filled and empty levels close together. A molecule with a small gap was tried at other total moments. Other methods began from r²SCAN+rVV10's moments, and on a slab kept an open shell's total. The lowest state is given, and that search can miss a lower one. The values in HSE06-D3(BJ), rev-vdW-DF2 and RPBE are such single points on r²SCAN+rVV10's structures, and not those methods' own minima or saddles. RPBE has no dispersion term, so can put a state that dispersion binds, as it does a large adsorbed molecule, far too high. Short launches in RPBE start each run, seed its spins, and print the charges of r²SCAN+rVV10's orbitals, which they then hold still. Their energies and forces, of which VASP can warn, aren't used.", "search": "Paths were searched with the potential PET-MAD (PET-MAD-S 1.6, learned from r²SCAN without spin), with D3(BJ) added. From 16 choices of reacting atoms it relaxed 224 poses with the bonds half made, tried to climb from 44 of them to saddles, and drove the bonds from 52 other starts, and found 21 paths, repeats included. The choices were of these sorts: with the molecule's Ta brought to an O atom bonded to two Zr, and its N to a Zr atom bonded to six O, across the bond between those; with the molecule's Ta brought to an O atom bonded to two Zr, and its N to a Zr atom bonded to six O; with the molecule's Ta brought to an O atom bonded to three Zr, and its N to a Zr atom bonded to six O, across the bond between those; with the molecule's Ta brought to an O atom bonded to three Zr, and its N to a Zr atom bonded to six O; with the molecule's Ta brought to an O atom bonded to four Zr, and its N to a Zr atom bonded to six O; with the molecule's Ta brought to an O atom bonded to four Zr, and its N to a Zr atom bonded to six O, across the bond between those. A second learned potential made 179 further searches for saddles and relaxed 200 poses of the adsorbed gas. The path that is given began as the second potential's proposal. 4 of the lowest paths were then tried in DFT. The record gives one that runs downhill from the gas if there is one, and otherwise the lowest, preferring those without side reactions. Each saddle has a negative curvature in DFT, and was followed down on both sides. A lower path, or another reaction altogether, may exist. Any barrier between the gas and the path's start wasn't searched for in DFT. For the product, DFT also began from a like step's form, with this step's elements put in and relaxed on a learned potential.", "zero_point_terms": "They are harmonic, from the vibrations of 18 atoms at and around the reacting bonds, with all the others held. Each is for r²SCAN+rVV10's own states, and needn't suit a method whose value is between others. None is given for a value whose free molecule isn't wholly among those atoms. DFT's are from central differences of 0.03 Å, which soften the turning of an X–H, so that a free H₂'s or HF's reads up to about 200i cm⁻¹. "}, "known_errors": ["This sort of step missed our check against measurements. Against 2 measured activation energies of water's and methanol's sticking on Si(001), with zero-point terms added, r²SCAN+rVV10 was off by 0.45 eV on average (123% of their mean size), and too low in each. On the same structures the error was 0.27 eV (74%) in HSE06-D3(BJ), 0.33 eV (92%) in rev-vdW-DF2, 0.15 eV (40%) in RPBE. An apparent activation energy of sticking is only a rough measure of the saddle's energy from the gas. No precursor was checked. These checks, and any counts of repeated searches, are from calculations in our DFT code, another code. On our DFT code's structures for 81 cases, VASP's barriers and energies differed from that code's by a mean 0.016 eV in r²SCAN+rVV10 (1.4% of their mean size), by 0.009 eV or less in HSE06-D3(BJ) and RPBE (under 1%), and by 0.031 eV in rev-vdW-DF2 (3%). In the 38 quickest of 64 cases that were repeated whole, r²SCAN+rVV10's values differed by a median 0.013 eV (1%). But three of those searches ended with another path or site, and had values up to fourfold, or 1.5 eV, apart.", "In 97 random steps of this kind, searched with one potential, a second search with twice the tries found a path more than 0.1 eV lower, or one with no barrier, in 16, where barriers averaged 0.9 eV. Three slower ones hadn't ended, and neither search can find a mechanism that wasn't among its routes.", "In our DFT code, a finer k-mesh moved barriers and reaction energies by under 0.01 eV on average (under 1%), and by 0.17 eV at most.", "Energies are electronic ones, extrapolated to no smearing, with no zero-point, thermal or entropy terms and no spin–orbit coupling. They hold for this slab and coverage, and the slab's size wasn't varied for this case."], "doubts": ["Some of these results are doubtful; see the notes after them."], "reacting_bonds": {"site_and_mechanism": "with the molecule's Ta brought to an O atom bonded to two Zr, and its N to a Zr atom bonded to six O", "bonds_to_form": ["Ta109–O107", "N120–Zr93"], "bonds_to_break": ["Ta109–N120"]}, "outcome": "Two saddles were found on the path.", "values": [{"quantity": "barrier", "definition": "The energy of saddle 1 less that of the path's start. It's the path's largest rise from a minimum to a later saddle.", "eV": {"r²SCAN+rVV10": 0.26, "HSE06-D3(BJ)": 0.26, "rev-vdW-DF2": 0.26, "RPBE": 0.41}, "agreement": "The slab's 3 methods with dispersion span 0.00 eV, or 0% of r²SCAN+rVV10's value.", "zero_point_term_to_add_eV": {"r²SCAN+rVV10": -0.02}}, {"quantity": "saddle's energy from the gas", "definition": "The energy of saddle 1 less that of the reactants apart. It's negative where the saddle lies below the gas's level.", "eV": {"r²SCAN+rVV10": -1.9, "HSE06-D3(BJ)": -2.17, "rev-vdW-DF2": -1.43, "RPBE": 1.7}, "agreement": "The slab's 3 methods with dispersion agree on the sign, and span 0.74 eV, or 39% of r²SCAN+rVV10's value. RPBE, without dispersion, has the opposite sign to r²SCAN+rVV10."}, {"quantity": "reverse barrier", "definition": "The energy of saddle 1 less that of intermediate 1. It's the largest such rise on the way back from the path's end. In HSE06-D3(BJ), rev-vdW-DF2 and RPBE, another of the path's saddles or minima gives a larger value, which is the one given.", "eV": {"r²SCAN+rVV10": 0.46, "HSE06-D3(BJ)": 0.52, "rev-vdW-DF2": 0.49, "RPBE": 0.8}, "agreement": "The slab's 3 methods with dispersion span 0.06 eV, or 13% of r²SCAN+rVV10's value.", "zero_point_term_to_add_eV": {"r²SCAN+rVV10": -0.01}}, {"quantity": "largest rise", "definition": "Each method's own largest rise from one state to a later one, between the reactants and the products, among the states that it calculated. In r²SCAN+rVV10 it's from the path's start to saddle 1.", "eV": {"r²SCAN+rVV10": 0.26, "HSE06-D3(BJ)": 0.26, "rev-vdW-DF2": 0.26, "RPBE": 1.7}, "agreement": "The slab's 3 methods with dispersion span 0.00 eV, or 0% of r²SCAN+rVV10's value.", "zero_point_term_to_add_eV": {"r²SCAN+rVV10": -0.02}}, {"quantity": "adsorption energy", "definition": "The energy of the path's start less that of the reactants apart. It's negative where the gas binds, before it reacts. Only places near the reacting sites were searched.", "eV": {"r²SCAN+rVV10": -2.16, "HSE06-D3(BJ)": -2.43, "rev-vdW-DF2": -1.69, "RPBE": 1.29}, "agreement": "The slab's 3 methods with dispersion agree on the sign, and span 0.74 eV, or 34% of r²SCAN+rVV10's value. RPBE, without dispersion, has the opposite sign to r²SCAN+rVV10."}, {"quantity": "reaction energy", "definition": "The energy of the path's end less that of the reactants apart. It's negative where the step releases energy. The product is the minimum in which this path ends, and may not be the lowest.", "eV": {"r²SCAN+rVV10": -2.35, "HSE06-D3(BJ)": -2.7, "rev-vdW-DF2": -1.92, "RPBE": 0.9}, "agreement": "The slab's 3 methods with dispersion agree on the sign, and span 0.78 eV, or 33% of r²SCAN+rVV10's value. RPBE, without dispersion, has the opposite sign to r²SCAN+rVV10."}, {"quantity": "reaction energy to the lowest product found", "definition": "The same equation's energy, to the lowest product found, which DFT relaxed from a form that this or a like step had reached. This case's series take this value. Its route or site, before it relaxed: with the Ta on two O, and two of its four NMe₂ bridging to Zr. In it Zr92 is bonded to N111, O104, O85, O95, O102, O80 and O71; Zr97 is bonded to O94, O73, O76, O103, O107, N120 and O100; O100 is bonded to Ta109, Zr90, Zr93 and Zr97; O107 is bonded to Ta109, Zr97 and Zr83; Ta109 is bonded to O107, N147, N138, O100, N120 and N129; N111 is bonded to C110, C112 and Zr92; N120 is bonded to C121, C119, Ta109 and Zr97.", "eV": {"r²SCAN+rVV10": -3.47, "HSE06-D3(BJ)": -3.87, "rev-vdW-DF2": -2.89, "RPBE": 0.58}, "agreement": "The slab's 3 methods with dispersion agree on the sign, and span 0.98 eV, or 28% of r²SCAN+rVV10's value. RPBE, without dispersion, has the opposite sign to r²SCAN+rVV10."}], "notes": ["The first search's path had its top at -1.90 eV from the reactants apart in r²SCAN+rVV10, and a saddle at which none of the step's bonds was clearly changing. So the search was repeated from another seed. That gave a path whose saddles and end reach -1.94 eV, and whose last energy, with any further reactions, is -2.15 eV. It was less sound or not clearly better, so this record gives the first. The first's last energy is -2.35 eV.", "No rate is given, since the barrier or the vibrations that were calculated don't support one.", "HSE06-D3(BJ)'s exact exchange is on VASP's coarser grid (PRECFOCK = Fast). "], "states": {"about": "All of these are r²SCAN+rVV10's, unless a key names another method. An atom's number is its place in the cell, and a bonded neighbour is any atom within about 1.3 times the sum of the covalent radii, which at a saddle can be a mere contact. Energies count from the surface before the step, with any arriving gas far away. An imaginary wavenumber is from DFT's curvature along a direction that the optimiser's model gave, so its size is roughly a lower limit. A slab's gap and edges are those of the whole thin slab at its k-points, surface states and underside included, so they aren't the material's own. Where a molecule has no bound empty level, its LUMO is a state of its box. The dipole is the whole cell's, and is positive where its positive end is on top. Bader's charges are from VASP's smooth valence density, in basins that critic2 found, and in tests lay up to 0.23 e from those of our DFT code (about 6% of Si's, and 10% of H's). ", "in_order": [{"state": "the surface before the step", "is": "a minimum", "bonded_neighbours_Å": {"Zr93": "O72 2.02, O105 2.08, O86 2.11, O96 2.17, O81 2.24, O100 2.24", "O107": "Zr97 1.98, Zr83 1.98"}, "bader_charges_e": {"Zr93": 2.64, "O107": -1.21}, "gap_eV": {"r²SCAN+rVV10": 4.16, "HSE06-D3(BJ)": 5.25}, "band_edges_from_the_vacuum_eV": {"r²SCAN+rVV10": {"highest_filled": -6.88, "lowest_empty": -2.72}, "HSE06-D3(BJ)": {"highest_filled": -7.57, "lowest_empty": -2.32}}, "dipole_e_Å": 0.0}, {"state": "the arriving gas", "is": "a molecule of TaC₁₀H₃₀N₅", "lengths_Å": {"Ta109–N120": 2.04}, "bonded_neighbours_Å": {"Ta109": "N138 1.99, N111 2.03, N147 2.03, N120 2.04, N129 2.04", "N120": "C121 1.44, C119 1.45, Ta109 2.04"}, "bader_charges_e": {"Ta109": 2.56, "N120": -1.27}, "homo_lumo_gap_eV": {"r²SCAN+rVV10": 3.61, "HSE06-D3(BJ)": 4.43}}, {"state": "the path's start", "is": "a minimum", "energy_eV": -2.16, "lengths_Å": {"Ta109–O107": 2.09, "N120–Zr93": 4.06, "Ta109–N120": 2.07}, "bonded_neighbours_Å": {"Zr93": "O72 2.02, O105 2.09, O86 2.13, O96 2.17, O100 2.20, O81 2.26, H125 2.33", "O107": "Ta109 2.09, Zr83 2.11, Zr97 2.17", "Ta109": "N138 2.04, N147 2.05, N129 2.07, N120 2.07, N111 2.35, O107 2.09", "N120": "C121 1.44, C119 1.46, Ta109 2.07"}, "bader_charges_e": {"Zr93": 2.64, "O107": -1.31, "Ta109": 2.7, "N120": -1.25, "sum over the atoms from the gas": 0.01}, "gap_eV": {"r²SCAN+rVV10": 2.12, "HSE06-D3(BJ)": 3.02}, "dipole_e_Å": 0.31, "other_bonds_since_the_reactants": "Zr93–H125 and Zr97–N111 formed"}, {"state": "saddle 1", "is": "a saddle", "energy_eV": -1.9, "lengths_Å": {"Ta109–O107": 2.08, "N120–Zr93": 3.37, "Ta109–N120": 2.15}, "angles_deg": {"N120–Ta109–O107": 102, "Ta109–N120–Zr93": 108}, "bonded_neighbours_Å": {"Zr93": "O72 2.04, O86 2.10, O105 2.11, O100 2.17, O96 2.19, O81 2.27", "O107": "Ta109 2.08, Zr83 2.09, Zr97 2.15", "Ta109": "N138 2.04, N147 2.04, N129 2.05, N120 2.15, N111 2.33, O107 2.08", "N120": "C121 1.46, C119 1.48, Ta109 2.15"}, "bader_charges_e": {"Zr93": 2.65, "O107": -1.3, "Ta109": 2.7, "N120": -1.24, "sum over the atoms from the gas": 0.0}, "gap_eV": {"r²SCAN+rVV10": 2.14, "HSE06-D3(BJ)": 3.03}, "dipole_e_Å": 0.34, "other_bonds_since_the_reactants": "Zr97–N111 formed"}, {"state": "intermediate 1", "is": "a minimum", "energy_eV": -2.36, "lengths_Å": {"Ta109–O107": 1.98, "N120–Zr93": 2.32, "Ta109–N120": 2.54}, "bonded_neighbours_Å": {"Zr93": "O86 2.12, O105 2.12, O100 2.19, O72 2.22, O96 2.22, O81 2.29, N120 2.32", "O107": "Ta109 1.98, Zr83 2.15, Zr97 2.23", "Ta109": "O107 1.98, N129 2.01, N147 2.03, N138 2.04, N111 2.34, N120 2.54", "N120": "C119 1.48, C121 1.48, Zr93 2.32, Ta109 2.54"}, "bader_charges_e": {"Zr93": 2.67, "O107": -1.29, "Ta109": 2.69, "N120": -1.26, "sum over the atoms from the gas": 0.0}, "gap_eV": {"r²SCAN+rVV10": 2.89, "HSE06-D3(BJ)": 3.8}, "dipole_e_Å": 0.65, "other_bonds_since_the_reactants": "Zr97–N111 formed"}, {"state": "saddle 2", "is": "a saddle", "energy_eV": -2.31, "lengths_Å": {"Ta109–O107": 1.95, "N120–Zr93": 2.19, "Ta109–N120": 3.22}, "angles_deg": {"N120–Ta109–O107": 83, "Ta109–N120–Zr93": 109}, "bonded_neighbours_Å": {"Zr93": "O86 2.13, O105 2.14, O96 2.21, O100 2.24, O72 2.28, O81 2.29, N120 2.19", "O107": "Ta109 1.95, Zr83 2.16, Zr97 2.25", "Ta109": "O107 1.95, N129 1.96, N147 2.03, N138 2.04, N111 2.26", "N120": "C119 1.46, C121 1.46, Zr93 2.19"}, "bader_charges_e": {"Zr93": 2.65, "O107": -1.29, "Ta109": 2.66, "N120": -1.25, "sum over the atoms from the gas": 0.04}, "gap_eV": {"r²SCAN+rVV10": 2.6, "HSE06-D3(BJ)": 3.48}, "dipole_e_Å": 0.77, "other_bonds_since_the_reactants": "Zr97–N111 formed"}, {"state": "the path's end", "is": "a minimum", "energy_eV": -2.35, "lengths_Å": {"Ta109–O107": 1.94, "N120–Zr93": 2.14, "Ta109–N120": 3.77}, "bonded_neighbours_Å": {"Zr93": "N120 2.14, O86 2.14, O105 2.15, O96 2.19, O100 2.26, O81 2.29, O72 2.32", "O107": "Ta109 1.94, Zr83 2.18, Zr97 2.25", "Ta109": "O107 1.94, N129 1.94, N147 2.02, N138 2.03, N111 2.22", "N120": "C119 1.45, C121 1.46, Zr93 2.14"}, "bader_charges_e": {"Zr93": 2.64, "O107": -1.29, "Ta109": 2.65, "N120": -1.25, "sum over the atoms from the gas": 0.07}, "gap_eV": {"r²SCAN+rVV10": 2.51, "HSE06-D3(BJ)": 3.38}, "dipole_e_Å": 0.85, "other_bonds_since_the_reactants": "Zr97–N111 formed"}]}, "structures": {"about": "Positions in Å of the reacting groups and the atoms that hold them, with the vacuum along +z. The slab is periodic in its plane, so two bonded atoms may be printed a cell apart. The minima and saddles are r²SCAN+rVV10's.", "the path's start": "O72 -1.09 6.65 11.66; O81 -3.21 7.43 12.86; Zr83 2.12 9.20 13.35; O86 0.91 7.55 13.71; Zr93 -1.14 6.98 13.65; O96 0.11 5.21 13.83; Zr97 -0.61 11.01 14.07; O100 -1.72 9.04 14.16; O105 -2.34 5.43 14.36; O107 1.06 9.98 14.99; Ta109 0.98 9.98 17.08; C110 -2.34 10.38 16.66; N111 -1.03 10.99 16.39; C112 -1.12 12.35 16.95; H113 -3.13 10.82 16.01; H114 -2.34 9.30 16.54; H115 -2.67 10.61 17.69; H116 -0.30 12.98 16.59; H117 -1.06 12.32 18.04; H118 -2.07 12.83 16.67; C119 0.46 7.32 18.53; N120 0.15 8.10 17.34; C121 -0.74 7.32 16.53; H122 -0.44 7.14 19.13; H123 1.19 7.83 19.15; H124 0.86 6.34 18.26; H125 -1.16 7.97 15.76; H126 -1.59 6.92 17.10; H127 -0.23 6.43 16.09; C128 2.83 12.24 16.24; N129 1.85 11.85 17.21; C130 1.74 12.91 18.19; H131 2.92 11.48 15.46; H132 3.84 12.41 16.66; H133 2.55 13.23 15.80; H134 2.69 13.06 18.73; H135 0.96 12.68 18.92; H136 1.49 13.87 17.71; C137 -0.74 9.99 19.67; N138 0.54 10.25 19.05; C139 1.53 10.51 20.08; H140 -1.42 9.51 18.96; H141 -1.22 10.91 20.03; H142 -0.63 9.33 20.54; H143 1.68 9.62 20.71; H144 2.49 10.78 19.64; H145 1.22 11.33 20.75; C146 4.06 9.73 17.72; N147 2.83 9.12 17.26; C148 3.11 7.74 16.95; H149 3.89 10.75 18.06; H150 4.49 9.16 18.56; H151 4.82 9.75 16.92; H152 4.02 7.66 16.32; H153 3.34 7.14 17.85; H154 2.28 7.26 16.42", "saddle 1": "O72 -1.10 6.62 11.69; O81 -3.20 7.45 12.87; Zr83 2.12 9.21 13.31; O86 0.89 7.58 13.53; Zr93 -1.13 7.02 13.69; O96 0.14 5.26 13.97; Zr97 -0.62 11.02 14.02; O100 -1.70 9.07 14.13; O105 -2.33 5.42 14.33; O107 1.00 9.92 14.93; Ta109 0.66 9.58 16.96; C110 -2.52 10.71 16.51; N111 -1.09 10.98 16.32; C112 -0.90 12.32 16.93; H113 -3.14 11.42 15.93; H114 -2.79 9.69 16.24; H115 -2.83 10.86 17.55; H116 0.04 12.76 16.61; H117 -0.88 12.24 18.03; H118 -1.72 12.99 16.65; C119 -0.12 6.84 17.94; N120 -0.56 7.80 16.91; C121 -1.97 7.46 16.72; H122 -0.80 6.88 18.81; H123 0.88 7.04 18.30; H124 -0.16 5.81 17.55; H125 -2.40 7.95 15.85; H126 -2.58 7.75 17.59; H127 -2.10 6.38 16.60; C128 2.82 11.69 16.46; N129 1.81 11.22 17.38; C130 1.79 12.13 18.51; H131 2.96 10.99 15.64; H132 3.79 11.85 16.95; H133 2.53 12.69 16.05; H134 2.74 12.08 19.07; H135 0.97 11.91 19.18; H136 1.69 13.17 18.17; C137 -1.12 9.60 19.49; N138 0.22 9.64 18.95; C139 1.18 9.58 20.02; H140 -1.86 9.44 18.70; H141 -1.38 10.53 20.02; H142 -1.23 8.78 20.22; H143 1.13 8.60 20.53; H144 2.20 9.71 19.66; H145 1.00 10.34 20.79; C146 3.62 8.74 17.63; N147 2.33 8.41 17.03; C148 2.45 7.12 16.41; H149 3.60 9.73 18.07; H150 3.88 8.01 18.41; H151 4.42 8.71 16.87; H152 3.20 7.16 15.60; H153 2.81 6.34 17.10; H154 1.49 6.79 15.99", "saddle 2": "O72 -1.11 6.61 11.67; O81 -3.17 7.47 12.96; Zr83 2.15 9.19 13.27; O86 0.90 7.59 13.56; Zr93 -1.13 7.05 13.91; O96 0.13 5.24 13.87; Zr97 -0.64 11.03 13.99; O100 -1.74 9.18 14.25; O105 -2.37 5.36 14.36; O107 1.03 9.90 14.98; Ta109 0.74 9.77 16.90; C110 -2.39 10.86 16.58; N111 -0.96 11.17 16.40; C112 -0.76 12.55 16.88; H113 -3.01 11.34 15.80; H114 -2.57 9.79 16.57; H115 -2.77 11.27 17.52; H116 0.18 12.96 16.50; H117 -0.74 12.60 17.98; H118 -1.58 13.19 16.54; C119 -0.29 5.92 16.73; N120 -0.86 7.10 16.09; C121 -2.18 7.29 16.70; H122 -0.16 6.06 17.81; H123 0.66 5.63 16.29; H124 -0.97 5.05 16.61; H125 -2.81 7.95 16.10; H126 -2.10 7.73 17.71; H127 -2.72 6.34 16.78; C128 2.82 11.86 16.70; N129 1.80 11.27 17.56; C130 1.79 11.91 18.86; H131 2.88 11.31 15.76; H132 3.81 11.83 17.18; H133 2.60 12.92 16.50; H134 2.77 11.81 19.35; H135 1.03 11.46 19.50; H136 1.58 12.98 18.76; C137 -1.20 10.02 19.35; N138 -0.15 9.28 18.67; C139 0.14 8.10 19.48; H140 -1.34 11.01 18.92; H141 -0.94 10.16 20.41; H142 -2.16 9.50 19.32; H143 -0.76 7.50 19.63; H144 0.90 7.48 19.01; H145 0.49 8.41 20.48; C146 3.17 8.64 18.37; N147 2.24 8.46 17.26; C148 2.64 7.30 16.51; H149 2.82 9.41 19.06; H150 3.29 7.71 18.94; H151 4.17 8.92 18.00; H152 3.70 7.39 16.20; H153 2.57 6.37 17.10; H154 2.01 7.20 15.63", "the path's end": "O72 -1.11 6.61 11.68; O81 -3.16 7.47 12.97; Zr83 2.15 9.19 13.28; O86 0.90 7.60 13.61; Zr93 -1.14 7.04 13.95; O96 0.12 5.24 13.87; Zr97 -0.64 11.04 13.99; O100 -1.74 9.19 14.29; O105 -2.39 5.33 14.34; O107 1.06 9.95 15.00; Ta109 0.92 10.10 16.93; C110 -2.27 10.89 16.64; N111 -0.88 11.31 16.43; C112 -0.79 12.73 16.85; H113 -2.94 11.30 15.87; H114 -2.35 9.81 16.65; H115 -2.66 11.28 17.59; H116 0.12 13.19 16.46; H117 -0.76 12.81 17.95; H118 -1.65 13.29 16.50; C119 -0.39 5.76 16.73; N120 -0.95 6.93 16.08; C121 -2.23 7.20 16.70; H122 -0.30 5.90 17.81; H123 0.58 5.49 16.33; H124 -1.05 4.88 16.59; H125 -2.83 7.91 16.12; H126 -2.12 7.63 17.71; H127 -2.85 6.29 16.79; C128 2.92 12.20 16.70; N129 1.92 11.63 17.59; C130 1.87 12.30 18.87; H131 2.98 11.60 15.78; H132 3.91 12.20 17.16; H133 2.67 13.24 16.44; H134 2.85 12.24 19.37; H135 1.13 11.84 19.52; H136 1.63 13.36 18.75; C137 -1.03 10.16 19.35; N138 0.01 9.45 18.61; C139 0.26 8.19 19.31; H140 -1.16 11.17 18.98; H141 -0.74 10.22 20.41; H142 -2.00 9.64 19.31; H143 -0.67 7.62 19.45; H144 0.97 7.57 18.76; H145 0.67 8.39 20.32; C146 3.39 8.90 18.30; N147 2.40 8.76 17.24; C148 2.54 7.48 16.61; H149 3.26 9.83 18.84; H150 3.32 8.07 19.02; H151 4.40 8.87 17.87; H152 3.56 7.36 16.21; H153 2.39 6.65 17.31; H154 1.81 7.38 15.80"}, "notes_on_the_results": {"doubts": ["At saddle 1 none of the step's own bonds is clearly forming or breaking: each is either well beyond a bond's length or little changed by the unstable mode, in which H123 moves most. So it's either a very loose saddle or that of another motion on the way, such as a group's turning. Values that rest on it are this path's, and a better path may lie lower."]}, "run_times": ["search for the step's paths with the learned potential PET-MAD and D3(BJ), 2 runs (154 atoms): 14,898 to 15,872 s each on 16 vCPUs (Intel Xeon).", "first guesses at the step's saddles with the learned potential PET-MAD and D3(BJ), 2 runs (154 atoms): 733 to 826 s each on 16 vCPUs (Intel Xeon).", "searches for saddles and their ends with a learned potential, and not DFT, 6 runs (154 atoms): 29 to 545 s each on one shared H100.", "turning groups about their bonds, with no energies, 2 runs: 3 s each on 4 vCPUs (AMD EPYC, Intel Xeon).", "relaxations with a learned potential, and not DFT, 3 runs (154 atoms): 31 to 72 s each on one shared H100.", "checks of the proposed structures with the learned potential PET-MAD and D3(BJ), 3 runs (154 atoms): 41 to 737 s each on 8 vCPUs (AMD EPYC, Intel Xeon).", "r²SCAN+rVV10 relaxation in VASP, with the learned potential PET-MAD choosing the steps, 11 runs (108 to 154 atoms): 532 to 1,606 s each on 32 vCPUs (AMD EPYC, Intel Xeon).", "r²SCAN+rVV10 single point in VASP, after a rough start in RPBE, 20 runs (108 to 154 atoms): 354 to 2,919 s each on 32 vCPUs (AMD EPYC, Intel Xeon).", "r²SCAN+rVV10 relaxation of a molecule in VASP, with the learned potential PET-MAD choosing the steps (46 atoms): 4,478 s on 8 vCPUs (AMD EPYC).", "r²SCAN+rVV10 single point of a molecule in VASP, after a rough start in RPBE (46 atoms): 8,019 s on 8 vCPUs (AMD EPYC).", "r²SCAN+rVV10 search for saddles and their ends in VASP, with the learned potential PET-MAD choosing the steps, 2 runs (154 atoms): 11,653 to 73,332 s each on 32 vCPUs (Intel Xeon).", "search for the lowest product with the learned potential PET-MAD and D3(BJ) (154 atoms): 1,216 s on 16 vCPUs (AMD EPYC).", "r²SCAN+rVV10 relaxation in VASP, by a preconditioned L-BFGS (154 atoms): 1,549 s on 32 vCPUs (Intel Xeon).", "rev-vdW-DF2 single point in VASP, after a rough start in RPBE, 10 runs (108 to 154 atoms): 338 to 1,604 s each on 16 vCPUs (AMD EPYC, Intel Xeon).", "RPBE single point in VASP, after a rough start in RPBE, 10 runs (108 to 154 atoms): 245 to 1,986 s each on 16 vCPUs (AMD EPYC, Intel Xeon).", "HSE06-D3(BJ) single point in VASP, after a rough start in RPBE, 10 runs (108 to 154 atoms): 1,000 to 9,240 s each on 32 vCPUs (AMD EPYC, Intel Xeon).", "rev-vdW-DF2 single point of a molecule in VASP, after a rough start in RPBE (46 atoms): 3,005 s on 8 vCPUs (AMD EPYC).", "RPBE single point of a molecule in VASP, after a rough start in RPBE (46 atoms): 2,698 s on 8 vCPUs (Intel Xeon).", "HSE06-D3(BJ) single point of a molecule in VASP, after a rough start in RPBE (46 atoms): 326 s on 8 vCPUs (AMD EPYC).", "r²SCAN+rVV10 force constants by finite differences in VASP, 10 runs (108 to 154 atoms): 5,940 to 20,348 s each on 32 vCPUs (AMD EPYC, Intel Xeon).", "r²SCAN+rVV10 force constants by finite differences in VASP, 2 runs (46 atoms): 4,640 to 5,676 s each on 8 vCPUs (AMD EPYC)."]}